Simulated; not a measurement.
{"formula": "Ni6Pd2Pt", "space_group": "P4_2/mnm", "property": "magnetic ground state among collinear orders", "method": {"name": "r²SCAN", "program": "dft", "known_error": "On metals of V to Ni other than oxides and halides in our tests, it told rightly whether a magnet has a net moment or is an antiferromagnet in 82 of 96, made strong magnets' net moments 14% too large on average, and gave moments to 13 of 22 that have no magnetic order. Its competing phases and elements may have used any of our builds. Put on one zero, their energies agreed within 0.13 meV per atom in nine of ten, but about one magnetic run in fifty ended in another state."}, "notes": ["The moments are spins alone, and a site's is that within a sphere whose radius is about 0.4 of its atom's shortest bond.", "A label such as Ni1 counts that element's sites, in the structure's order.", "The values with spin–orbit coupling rest on a further run, with no atom moved and the spins started along c. All the others leave it out.", "Moments that are too large can reverse the polarisation's sign, as they do in iron.", "In our tests r²SCAN made most magnetic metals' net moments too large, a few by over half. A weak moment can be several times too large, and even a large one may not be real."], "caution": "Some of these results are doubtful; see the notes after them.", "values": {"magnetic_order": "ferromagnetic", "kind_of_order_is_decided_in_this_method": true, "net_moment_μB_per_formula_unit": 5.84, "magnetisation_T": 0.62, "site_moments_μB": {"Ni1": 0.86, "Ni2": 0.94, "Pd": 0.27, "Pt": 0.31}, "spin_polarisation_at_fermi_level_percent": -65, "with_spin_orbit": {"sizes_of_spin_moments_μB": {"Ni": 0.9, "Pd": 0.27, "Pt": 0.31}, "net_spin_moment_μB_per_formula_unit": 5.75}, "without_it_on_the_same_k_points": {"sizes_of_spin_moments_μB": {"Ni": 0.91, "Pd": 0.27, "Pt": 0.31}, "net_spin_moment_μB_per_formula_unit": 5.8}, "list_of_orders": [{"order": "parallel spins", "energy_meV_per_magnetic_atom": 0}, {"order": "spins opposed in none of the Ni2–Ni2 pairs at 2.42 Å, half of the Ni1–Ni2 pairs at 2.50 Å, none of the Ni2–Ni2 pairs at 2.54 Å and none of the Ni1–Ni1 pairs at 3.59 Å", "energy_meV_per_magnetic_atom": 60}, {"order": "spins opposed in none of the Ni2–Ni2 pairs at 2.42 Å, none of the Ni1–Ni2 pairs at 2.50 Å, half of the Ni2–Ni2 pairs at 2.54 Å and all of the Ni1–Ni1 pairs at 3.59 Å", "energy_meV_per_magnetic_atom": 81}, {"order": "spins opposed in all of the Ni2–Ni2 pairs at 2.42 Å, none of the Ni1–Ni2 pairs at 2.50 Å, half of the Ni2–Ni2 pairs at 2.54 Å and none of the Ni1–Ni1 pairs at 3.59 Å", "energy_meV_per_magnetic_atom": 87}]}, "structure": {"cell": {"a": 7.679, "c": 3.734}, "sites": [["Ni", "4f", 0.3347, 0.3347, 0], ["Ni", "8i", 0.0089, 0.3422, 0], ["Pd", "4g", 0.3218, 0.6782, 0], ["Pt", "2a", 0, 0, 0]], "relaxed_in": "r²SCAN", "starting_structure": "a calculated one from the Alexandria database"}, "ground_state": {"method": "r²SCAN", "program": "dft", "energy_above_hull_meV_per_atom": 45}, "notes_on_the_results": {"notes": ["By their coarse meshes of k-points, the list's energies can be several meV off.", "The polarisation is averaged over about 0.1 eV, and is negative since it favours the minority spin.", "This is the lowest state found from 18 collinear starts. The list's distances and energies, per Ni, are from rougher runs with fewer k-points, on the structure relaxed from parallel spins. With the two compared states relaxed and with the full k-points, the best other state lies 59 meV per Ni higher. The list leaves out further states, from +84 up."]}}